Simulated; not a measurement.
{"formula": "Li2Hf(BO3)2", "space_group": "P-3", "property": "refractive index and optical absorption", "method": {"name": "r²SCAN+rVV10 by independent particles, moved to HSE06's gap, without excitons, local fields, phonons or spin–orbit coupling", "program": "dft", "known_error": "In our tests on 54 crystals with direct gaps over 1.2 eV, it missed the refractive index measured below the gap by 3% on average, while Abbe numbers were about a quarter too high, and absorption near the edge was often only half the measured."}, "notes": ["Local fields would lower the index and the absorption most for light polarised perpendicular to its layers. In our tests on four layered semiconductors, that index less the one within the layers was 0.2 to 0.6 too high, so a large birefringence may be half the real one, and a small one many times too small or of the wrong sign.", "The onsets share the error of HSE06's gap. In our tests on 19 crystals other than halides to which it gave over 6 eV, HSE06 missed the measured gap, mostly an edge of absorption, by 0.65 eV on average, and was usually too narrow.", "The remaining notes are on the crystal's structure and ground state.", "The gap in r²SCAN+rVV10 is typically 20 to 30% too narrow, by our tests."], "values": {"refractive_index_at_long_wavelengths": 1.7, "electronic_permittivity": 2.88, "refractive_index_at_589_nm": 1.72, "refractive_index_at_589_nm_by_polarisation": {"across c": 1.74, "along c": 1.67}, "birefringence_at_long_wavelengths": 0.059, "birefringence_at_589_nm": 0.061, "abbe_number": 59, "onset_of_direct_absorption_at_1_per_μm_eV": 7.07, "onset_above_band_gap_eV": 0.08, "onset_of_direct_absorption_at_10_per_μm_eV": 7.66, "direct_absorption_at_589_nm_per_μm": 0, "efficiency_of_an_ideal_solar_cell_0.5_μm_thick_by_direct_absorption_percent": 0.0}, "structure": {"cell": {"a": 4.871, "c": 5.648}, "sites": [["Li", "2d", "1/3", "2/3", 0.3144], ["Hf", "1a", 0, 0, 0], ["B", "2d", "1/3", "2/3", 0.786], ["O", "6g", 0.063, 0.374, 0.7832]], "relaxed_in": "r²SCAN+rVV10", "starting_structure": "a calculated one from the Alexandria database"}, "ground_state": {"method": "r²SCAN+rVV10", "program": "dft", "energy_above_hull_meV_per_atom": 98, "magnetic_order": "none"}, "notes_on_the_results": {"notes": ["Every transition is moved up by 1.29 eV, which makes the least direct gap 7.00 eV, as in HSE06. That is also its band gap, to within 0.02 eV.", "The transition across r²SCAN+rVV10's least direct gap, at L, is weak: its Kane energy 2|p|²/m is 0.11 eV, as a mean over polarisations (0.13 across c and 0.07 along c). The first transition at that point whose mean Kane energy is 1 eV or more lies 1.05 eV higher.", "Up to 14 eV, the mean ε₂, smoothed by 0.1 eV, has peaks of 3.8 at 8.5 eV, 3.1 at 10.6 eV and 3.0 at 12.6 eV."]}, "run_times": {"this_property": ["HSE06 single point (11 atoms, 4×4×4 k-mesh): 8 s on 16 vCPUs (Intel Xeon).", "r²SCAN+rVV10 single point with independent-particle optics (11 atoms, 144 k-points, 72 bands, k·p interpolation between the k-points): 55 s on 4 vCPUs (Intel Xeon).", "r²SCAN+rVV10 single point with independent-particle optics (11 atoms, 144 k-points, 1 k-point for the optics, 26 empty bands): 22 s on 4 vCPUs (Intel Xeon).", "Together these used 7.3 vCPU-minutes."]}}